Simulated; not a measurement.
{"formula": "NaIO2F2", "space_group": "Cmcm", "property": "infrared spectrum", "method": {"name": "r²SCAN, from the harmonic vibrations at Γ and the Born charges", "program": "dft", "known_error": "In our tests of r²SCAN on 200 measured infrared and Raman lines of 41 crystals, half of the frequencies were within 1.6% and nine in ten within 7%, soft ones worst, but no intensity was compared with a measurement."}, "notes": ["By symmetry, the optical modes are 5Ag + 4B1g + 2B2g + 4B3g, seen in Raman spectra alone; 5B1u + 6B2u + 4B3u, seen in infrared spectra alone; and 3Au, seen in neither.", "Only a few kinds of bond are examined in naming a mode's motion, so it may also stretch others.", "The lines are at their harmonic, transverse frequencies. Stability away from Γ wasn't calculated. Intensities are areas, averaged over directions and for a mole of the formula as it's written. A relative one has the largest as 100, and is null where symmetry forbids the line. Brackets give the direction of the field that is absorbed. Only the main shares of the kinetic energy are given.", "The values leave out spin–orbit coupling.", "The remaining notes are on the crystal's structure and ground state.", "The gap of a halide in r²SCAN is typically 25 to 35% too narrow, by our tests."], "caution": "Some of these results are doubtful; see the notes after them.", "values": {"infrared_active_lines": 15, "strongest_line_cm-1": 808, "its_intensity_km_per_mol": 682, "total_intensity_km_per_mol": 1979, "highest_polar_longitudinal_frequency_cm-1": 884, "lines": [{"frequency_cm-1": 43, "symmetry": "B1g", "relative_intensity": null, "raman_active": true, "kinetic_energy": "F 69%, O 29%", "motion": "turns IO₂F₂ groups"}, {"frequency_cm-1": 67, "symmetry": "B3u (∥ a)", "relative_intensity": 1, "raman_active": false, "kinetic_energy": "F 79%, O 19%", "motion": "turns IO₂F₂ groups"}, {"frequency_cm-1": 67, "symmetry": "B1g", "relative_intensity": null, "raman_active": true, "kinetic_energy": "I 63%, F 31%", "motion": "shifts IO₂F₂ groups"}, {"frequency_cm-1": 91, "symmetry": "Au", "relative_intensity": null, "raman_active": false, "kinetic_energy": "F 39%, Na 35%, O 25%", "motion": "turns IO₂F₂ groups"}, {"frequency_cm-1": 97, "symmetry": "Ag", "relative_intensity": null, "raman_active": true, "kinetic_energy": "I 66%, F 26%", "motion": "shifts IO₂F₂ groups"}, {"frequency_cm-1": 118, "symmetry": "B3g", "relative_intensity": null, "raman_active": true, "kinetic_energy": "I 57%, O 24%, F 19%", "motion": "shifts IO₂F₂ groups"}, {"frequency_cm-1": 125, "symmetry": "B2g", "relative_intensity": null, "raman_active": true, "kinetic_energy": "F 60%, O 40%", "motion": "turns IO₂F₂ groups"}, {"frequency_cm-1": 125, "symmetry": "B1u (∥ c)", "relative_intensity": 20, "raman_active": false, "kinetic_energy": "O 61%, Na 34%", "motion": "turns IO₂F₂ groups"}, {"frequency_cm-1": 143, "symmetry": "B1u (∥ c)", "relative_intensity": 2, "raman_active": false, "kinetic_energy": "Na 62%, I 15%"}, {"frequency_cm-1": 163, "symmetry": "B3u (∥ a)", "relative_intensity": 22, "raman_active": false, "kinetic_energy": "Na 85%"}, {"frequency_cm-1": 173, "symmetry": "Au", "relative_intensity": null, "raman_active": false, "kinetic_energy": "Na 64%, O 18%, F 18%"}, {"frequency_cm-1": 188, "symmetry": "B2u (∥ b)", "relative_intensity": 8, "raman_active": false, "kinetic_energy": "F 78%", "motion": "bends IO₂F₂ groups"}, {"frequency_cm-1": 192, "symmetry": "Ag", "relative_intensity": null, "raman_active": true, "kinetic_energy": "F 73%, I 23%", "motion": "bends IO₂F₂ groups"}, {"frequency_cm-1": 208, "symmetry": "B2u (∥ b)", "relative_intensity": 0, "raman_active": false, "kinetic_energy": "Na 89%"}, {"frequency_cm-1": 235, "symmetry": "B2u (∥ b)", "relative_intensity": 4, "raman_active": false, "kinetic_energy": "Na 86%"}, {"frequency_cm-1": 237, "symmetry": "B1u (∥ c)", "relative_intensity": 0, "raman_active": false, "kinetic_energy": "Na 62%, O 22%"}, {"frequency_cm-1": 243, "symmetry": "B3g", "relative_intensity": null, "raman_active": true, "kinetic_energy": "F 54%, O 46%"}, {"frequency_cm-1": 247, "symmetry": "B1u (∥ c)", "relative_intensity": 18, "raman_active": false, "kinetic_energy": "F 54%, Na 31%", "motion": "bends IO₂F₂ groups"}, {"frequency_cm-1": 275, "symmetry": "B3g", "relative_intensity": null, "raman_active": true, "kinetic_energy": "O 45%, I 29%, F 27%"}, {"frequency_cm-1": 287, "symmetry": "B2g", "relative_intensity": null, "raman_active": true, "kinetic_energy": "O 60%, F 40%", "motion": "bends IO₂F₂ groups"}, {"frequency_cm-1": 296, "symmetry": "Au", "relative_intensity": null, "raman_active": false, "kinetic_energy": "O 57%, F 43%", "motion": "bends IO₂F₂ groups"}, {"frequency_cm-1": 320, "symmetry": "B1g", "relative_intensity": null, "raman_active": true, "kinetic_energy": "O 64%, F 24%", "motion": "bends IO₂F₂ groups"}, {"frequency_cm-1": 323, "symmetry": "B3u (∥ a)", "relative_intensity": 0, "raman_active": false, "kinetic_energy": "O 61%, F 29%", "motion": "bends IO₂F₂ groups"}, {"frequency_cm-1": 371, "symmetry": "B2u (∥ b)", "relative_intensity": 16, "raman_active": false, "kinetic_energy": "O 86%", "motion": "bends IO₂F₂ groups"}, {"frequency_cm-1": 380, "symmetry": "B1g", "relative_intensity": null, "raman_active": true, "kinetic_energy": "F 76%, I 24%", "motion": "stretches I–F antisymmetrically"}, {"frequency_cm-1": 393, "symmetry": "B3u (∥ a)", "relative_intensity": 84, "raman_active": false, "kinetic_energy": "F 68%, I 30%", "motion": "stretches I–F antisymmetrically"}, {"frequency_cm-1": 396, "symmetry": "Ag", "relative_intensity": null, "raman_active": true, "kinetic_energy": "O 87%", "motion": "bends IO₂F₂ groups"}, {"frequency_cm-1": 437, "symmetry": "B2u (∥ b)", "relative_intensity": 0, "raman_active": false, "kinetic_energy": "F 100%", "motion": "stretches I–F symmetrically"}, {"frequency_cm-1": 448, "symmetry": "Ag", "relative_intensity": null, "raman_active": true, "kinetic_energy": "F 89%", "motion": "stretches I–F symmetrically"}, {"frequency_cm-1": 808, "symmetry": "B1u (∥ c)", "relative_intensity": 100, "raman_active": false, "kinetic_energy": "O 88%", "motion": "stretches I–O antisymmetrically"}, {"frequency_cm-1": 828, "symmetry": "Ag", "relative_intensity": null, "raman_active": true, "kinetic_energy": "O 91%", "motion": "stretches I–O symmetrically"}, {"frequency_cm-1": 857, "symmetry": "B3g", "relative_intensity": null, "raman_active": true, "kinetic_energy": "O 86%", "motion": "stretches I–O antisymmetrically"}, {"frequency_cm-1": 864, "symmetry": "B2u (∥ b)", "relative_intensity": 14, "raman_active": false, "kinetic_energy": "O 91%", "motion": "stretches I–O symmetrically"}]}, "structure": {"cell": {"a": 6.965, "b": 7.29, "c": 7.343}, "sites": [["Na", "4a", 0, 0, 0], ["I", "4c", 0, 0.464, 0.25], ["O", "8f", 0, 0.3112, 0.0606], ["F", "8g", 0.2073, 0.9642, 0.25]], "relaxed_in": "r²SCAN", "starting_structure": "a measured one from the Crystallography Open Database"}, "ground_state": {"method": "r²SCAN", "program": "dft", "energy_above_hull_meV_per_atom": 0, "magnetic_order": "none"}, "notes_on_the_results": {"notes": ["The second strongest line, at 393 cm⁻¹, is 84% as strong as the strongest, so a small error could make them change places.", "The Born charges, as means over directions and each element's atoms, are 1.21 for Na, 3.76 for I, −1.37 for O and −1.11 for F. A line's dipole needn't follow from the mean Born charges, since their principal values run from 2.14 to 4.82 for I, from −2.37 to −0.71 for O and from −2.11 to −0.59 for F."]}, "run_times": {"this_property": ["r²SCAN DFPT Γ-point phonons, permittivity and Born charges with their ground state (12 atoms, 75 k-points, further k-points of its own for the field's response): 22 s on 16 vCPUs (AMD EPYC)."]}}